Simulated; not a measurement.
{"formula": "TiNiPdSn", "space_group": "F-43m", "property": "relaxed structure and formation energy", "method": {"name": "r²SCAN", "program": "dft", "known_error": "On alloys and other crystals with few anions or none in our tests, it missed measured formation enthalpies by 0.05 eV per atom and volumes by 1.5% on average. Its competing phases and elements may have used any of our builds. Put on one zero, their energies agreed within 0.13 meV per atom in nine of ten, but about one magnetic run in fifty ended in another state."}, "notes": ["A learned potential took the relaxation's first steps, and DFT finished it. No distortion of lower symmetry was looked for, except any that an order of spins or orbitals brings, so the crystal may be unstable against one.", "The values with spin–orbit coupling rest on a further run, with no atom moved. All the others leave it out.", "The hull is built from a list of measured and predicted phases of these elements, in the same method. Most of those were relaxed by a learned potential and then loosely by DFT, which in a few left the potential's cell as it was.", "In our tests the cohesive energies of 22 transition metals missed by 0.4 eV per atom on average, and a compound carries its elements' errors in proportion.", "The states at the Fermi level are averaged over about 0.1 eV.", "Our list of phases has no other structure of this formula, so none was compared.", "r²SCAN puts grey tin, the reference for Sn, about 0.1 eV per atom too far below white tin, the metal (against the real difference in Mehl et al., arXiv:2010.07168). So a metal's formation energy can be about 0.1 eV too high for each Sn atom, as our fit to measured intermetallics also finds, with a wide scatter. That changes its energy above the hull only where elemental Sn is a competing phase."], "values": {"formation_energy_eV_per_atom": -0.475, "energy_above_hull_meV_per_atom": 102, "cohesive_energy_eV_per_atom": 4.65, "band_gap_eV": 0.0, "states_at_fermi_level_per_eV_per_atom": 0.58, "unenhanced_sommerfeld_coefficient_mJ_per_K2_per_mol_of_atoms": 1.38, "density_g_per_cm3": 8.98, "volume_Å3_per_atom": 15.34, "magnetic_order": "none", "formation_energy_with_spin_orbit_eV_per_atom": -0.472, "band_gap_with_spin_orbit_eV": 0.0, "states_at_fermi_level_with_spin_orbit_per_eV_per_atom": 0.58, "dimensions_of_bonding": 3, "is_polar": false, "nearest_neighbours_Å": {"Ni–Sn": 2.71, "Ti–Ni": 2.71, "Ti–Pd": 2.71}, "neighbours": {"Ti": "4 Ni at 2.71 Å, 4 Pd at 2.71 Å and 6 Sn at 3.13 Å", "Ni": "4 Sn at 2.71 Å, 4 Ti at 2.71 Å and 6 Pd at 3.13 Å", "Pd": "4 Ti at 2.71 Å, 4 Sn at 2.71 Å and 6 Ni at 3.13 Å", "Sn": "4 Ni at 2.71 Å, 4 Pd at 2.71 Å and 6 Ti at 3.13 Å"}, "lowest_mixture_of_other_formulas": [{"formula": "TiNiSn", "space_group": "F-43m", "share_of_atoms": 0.457, "formation_energy_eV_per_atom": -0.581, "structure_is_from": "the Materials Project"}, {"formula": "TiPd3Sn", "space_group": "Cmcm", "share_of_atoms": 0.326, "formation_energy_eV_per_atom": -0.63, "structure_is_from": "Alexandria"}, {"formula": "TiNi3", "space_group": "P6_3/mmc", "share_of_atoms": 0.13, "formation_energy_eV_per_atom": -0.465, "structure_is_from": "the Materials Project"}, {"formula": "Pd5Sn3", "space_group": "C2/c", "share_of_atoms": 0.087, "formation_energy_eV_per_atom": -0.523, "structure_is_by_analogy": true}], "energy_above_that_mixture_meV_per_atom": 102}, "structure": {"cell": {"a": 6.261}, "sites": [["Ti", "4a", 0, 0, 0], ["Ni", "4c", 0.25, 0.25, 0.25], ["Pd", "4d", 0.75, 0.75, 0.75], ["Sn", "4b", 0.5, 0.5, 0.5]], "relaxed_in": "r²SCAN", "before_relaxation": {"source": "a calculated one from the Alexandria database", "space_group": "F-43m", "cell": {"a": 6.317}, "sites": [["Ti", "4a", 0, 0, 0], ["Ni", "4c", 0.25, 0.25, 0.25], ["Pd", "4d", 0.75, 0.75, 0.75], ["Sn", "4b", 0.5, 0.5, 0.5]]}}, "notes_on_the_results": {"notes": ["The formation energy is relative to ω-Ti (lower in r²SCAN than its usual form), ferromagnetic fcc Ni, fcc Pd (ferromagnetic in r²SCAN, unlike the real metal; the moments lower that metal by about 10 meV per Pd atom) and grey Sn.", "No lower state came from starting with parallel or opposed spins."]}, "run_times": {"relaxation_and_ground_state": ["The learned potential PET-OMat, first guess at the structure, which DFT may not use (4 atoms): 11 s on 4 vCPUs (AMD EPYC).", "r²SCAN single point, 7 runs: from 5 s (4 atoms, 8×8×8 k-mesh, light settings) to 16 s (8 atoms, 256 k-points, spin-polarised, light settings) on 4 vCPUs (AMD EPYC), summing to 63 s.", "r²SCAN relaxation, 2 runs (4 atoms): 10 s (9×9×9 k-mesh, 5 steps) and 15 s (15×15×15 k-mesh, 2 steps) on 4 vCPUs (AMD EPYC).", "r²SCAN single point with band energies (4 atoms, 9×9×9 k-mesh, bands at 132 k-points): 10 s on 4 vCPUs (AMD EPYC).", "r²SCAN single point with density of states (4 atoms, 13×13×13 k-mesh): 10 s on 4 vCPUs (AMD EPYC).", "r²SCAN+SOC single point with density of states (4 atoms, 13×13×13 k-mesh): 12 s on 16 vCPUs (AMD EPYC).", "Together these used 11 vCPU-minutes."]}}